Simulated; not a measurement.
{"series": "Guests put into the same voids of amorphous Ni₆₀Nb₄₀, in which only the guest changes", "guest": "Zr", "host": "amorphous Ni₆₀Nb₄₀", "what": "One extra Zr atom, put in turn into each cell's roomiest void and the roomiest that lies 4.5 Å or more from that, and the lowest way that was found out of the place in which it comes to rest. That can be the site of a host atom, which it has pushed away. These are single hops, often uphill or with neighbours moving too, and not a path across the film.", "method": "Plane-wave PAW DFT in our DFT code, in neutral cells at the host's own lattice, with a Gaussian smearing of 0.1 eV and no vibrational terms. r²SCAN relaxed the atoms to about 0.025 eV/Å, and ran climbing-image elastic bands to 0.06, at the one k-point (¼, ¼, ¼) and without the program's default test that a top has only one unstable direction. Its energies are single points with a search for lower electronic states, on a shifted 2×2×2 mesh, with a smooth cutoff centred on 510 eV, and are extrapolated to no smearing. PBEsol and RPBE have the same structures, scaled to the host's volume in that functional, with no relaxation or search of their own, so a very low barrier can come out negative. They start from r²SCAN's state, or for a foreign guest from V to Ni afresh, with a moment on it.", "search": "The learned potential PET-MAD-S 1.6 let the guest fall, up to six times, to any lower state that it found within 2 Å or behind a barrier under 0.3 eV. It then pulled it in up to 16 directions until it rested in a well 2 Å or more away, and relaxed up to six of those paths. r²SCAN ran up to four of the lowest. From r²SCAN's start, another learned potential then made bands to up to 32 points around the guest, and r²SCAN ran up to three of the lowest. Where r²SCAN met a lower start, both searches proposed again from there, for up to six rounds in all. r²SCAN's lowest band from the last start that moves the guest 1.8 Å or more is given, with any that ends in a well preferred. In 1 of the voids a like guest's result pointed to a much lower path or site, so its path, or its whole structure with this guest in its place, was tried too, with more rounds from any lower start. ", "definitions": "The solution energy is the cell's with the guest, less the host's and that of an atom of the guest's element. Where the host relaxed to a lower state once the guest was taken out, that state is the reference (host_settled_by_eV). The barrier is the path's top over its start, and the top over the element is the sum of those two. Any settling of the glass along the path counts in its top and end. An element's reference is its crystal, relaxed in each functional: hexagonal close-packed Zr. A rate is (kT/h) exp(−barrier/kT), with that prefactor assumed, for a guest that is already at the start. It ignores the hop back, and so is no rate of diffusion. Neighbours lie within 0.45 Å of the sum of the two covalent radii. Charges and volumes are Bader's, and are null where the program warned of unstable basins at or beside the guest, and for Be, whose charges proved erratic. Moments are Hirshfeld's, and in a host that is otherwise no magnet a small one on the cell alone may be an artefact. atoms_near lists those within 3.6 Å of the guest, by their x, y and z from it in Å. band is at the one k-point, and gives each image's distance of the guest from its start in Å, and its energy in eV. Of the other bands, an unfinished one was usually stopped as too high, so its top is no saddle, and one to no well ends under 0.05 eV below its top. band's_warnings are the program's own codes. estimated_change_at_a_relaxed_volume_eV comes from the pressures and the bulk modulus, and isn't included in any value.", "lab_check": "This missed its check. In 16 scored cases in glasses of metals alone, the main method's mean barrier was on average 48% from the measured activation energy of diffusion (Hahn et al., 1987; Dörner and Mehrer, 1991; Sharma et al., 1994; Faupel et al., 2003; Rigoni et al., 2024), and too low in all, where our mark was 20%. So these single hops' barriers and rates shouldn't be taken for those of long-range diffusion. Changes between guests in one glass were off by a mean of 0.18 eV, or 65% of their measured size, and 8 of the 8 over 0.3 eV had the right sign. Ag's mean barrier in CuZr was 32% over a doubtful measurement that we had set aside beforehand. No solution energy was checked.", "known_errors": "Sites differ, so in nitrides and carbides a case's mean solution energy has a standard error of about 0.24 eV (34% of its typical size), and its mean barrier one of 0.23 eV (18%). In other hosts those are 0.16 eV (26%) and 0.18 eV (16%). A missed path leaves a barrier too high, and a missed site leaves a solution energy too high and usually its barrier too low. A settling of the glass that no run exposed counts as binding, and leaves a solution energy too low. The later rounds of the search lowered the first round's top by over 0.1 eV in 161 of 791 voids. In 5% of hops the motion across the top is chiefly the host's, so the barrier of the guest's own step may differ. In 15 cases, a search twice as hard from another seed moved 90 solution energies by a mean of 0.24 eV (31% of their mean size): 22 down and 14 up by over 0.1 eV, and at worst by 2.0. It moved 88 barriers by a mean of 0.29 eV (22% of their mean size): 22 down and 24 up by over 0.1 eV, and at worst by 2.5. It moved those 15 cases' mean barriers by a mean of 0.16 eV (12% of their mean size). Going from the one k-point to the mesh moved 1309 barriers of voids and vacancies by a mean of 0.05 eV (5% of their mean size), and a 3×3×3 mesh then moved 16 voids' barriers by a mean of 0.02 eV (1% of their mean size). VASP's r²SCAN, on the same structures, differed from 23 barriers by a mean of 0.005 eV (0.5% of their mean size). The test of a top's order left 13 voids' barriers unchanged, 12 of them in metallic glasses. Three more, in trial cells of nitrides, gave no comparison, as the repeat found a lower start. No larger cell was tried.", "the_host": {"cells": "3 periodic cells with no surface, chosen from four or five for a low energy and no strong Bragg peak, though so small a cell can be partly ordered or demixed. Learned potentials quenched them from the melt (NEP89, under 1 GPa, at about 1, 2 and 6 K/ps). The learned PET-MAD-S 1.6 annealed each briefly and kept whichever of 580 or more local disturbances, swaps of unlike atoms among them, lowered it, and r²SCAN relaxed it to about zero stress. Such a glass can still settle further, and a deposited film can be more porous, less pure or crystalline.", "atoms_in_a_cell": {"Nb": 40, "Ni": 60}, "in_r²SCAN_without_spin": {"density_g_cm3": 8.9, "one_cell's_rough_bulk_modulus_GPa": 210, "states_at_the_Fermi_level_per_eV_and_atom": 0.9, "mean_Bader_charges_e": {"Nb": 0.94, "Ni": -0.62}}}, "over_the_voids": {"solution_energy_eV": {"count": 6, "mean": {"r²SCAN": 0.84, "PBEsol": 0.79, "RPBE": 0.69}, "r²SCAN's_range": [-0.92, 1.82], "r²SCAN's_standard_error": 0.43, "methods'_agreement_beyond_0.05_eV": {"on_each_member's_sign": {"agree": 6, "disagree": 0}, "on_each_pair's_order": {"agree": 14, "disagree": 0, "too_close_to_tell": 1}}}, "barrier_eV": {"count": 6, "mean": {"r²SCAN": 1.66, "PBEsol": 1.67, "RPBE": 1.56}, "r²SCAN's_range": [1.33, 2.38], "r²SCAN's_standard_error": 0.16, "methods'_agreement_beyond_0.05_eV": {"on_each_member's_sign": {"agree": 6, "disagree": 0}, "on_each_pair's_order": {"agree": 12, "disagree": 2, "too_close_to_tell": 1}}}, "top_over_the_element_eV": {"count": 6, "mean": {"r²SCAN": 2.5, "PBEsol": 2.46, "RPBE": 2.25}, "r²SCAN's_range": [1.46, 3.25], "r²SCAN's_standard_error": 0.28, "methods'_agreement_beyond_0.05_eV": {"on_each_member's_sign": {"agree": 6, "disagree": 0}, "on_each_pair's_order": {"agree": 14, "disagree": 0, "too_close_to_tell": 1}}}}, "voids": [{"cell": 1, "took_the_site_of_a_host_atom": "Nb", "solution_energy_eV": {"r²SCAN": 1.82, "PBEsol": 1.86, "RPBE": 1.66}, "barrier_eV": {"r²SCAN": 1.43, "PBEsol": 1.29, "RPBE": 1.29}, "top_over_the_element_eV": {"r²SCAN": 3.25, "PBEsol": 3.14, "RPBE": 2.95}, "end_over_start_eV": {"r²SCAN": 0.39, "PBEsol": 0.25, "RPBE": 0.33}, "log10_of_the_hop's_rate_per_s": {"100 °C": {"r²SCAN": -6.4, "PBEsol": -4.5, "RPBE": -4.5, "spread": 1.9}, "400 °C": {"r²SCAN": 2.4, "PBEsol": 3.5, "RPBE": 3.5, "spread": 1.1}}, "in_r²SCAN": {"start's_distance_from_the_void_Å": 1.8, "at_the_start": {"neighbours": {"Nb": {"count": 8, "shortest_Å": 2.7, "mean_Å": 3.11}, "Ni": {"count": 7, "shortest_Å": 2.58, "mean_Å": 2.81}}, "charge_e": 1.3, "volume_Å³": 13.7, "moment_μB": 0.0, "atoms_near": "Ni 0.17 -1.94 1.69; Ni -2.53 0.52 0.34; Ni -1.63 -0.51 -2.00; Nb 0.50 0.73 -2.55; Ni 2.00 -1.81 0.07; Nb -0.34 0.76 2.65; Ni 0.83 2.60 -0.58; Ni 1.66 1.89 1.53; Nb -0.54 -2.86 -0.89; Nb 2.91 0.83 -0.68; Nb -1.83 2.26 -1.33; Nb 2.31 -0.58 2.20; Nb -0.84 2.98 1.27; Ni 2.50 -1.10 -2.09; Nb -2.21 -1.53 2.18"}, "host_atoms_displaced_over_1_Å_at_the_start": {"Nb": 1, "Ni": 1}, "rise_in_the_cell's_pressure_on_insertion_GPa": 3.97, "estimated_change_at_a_relaxed_volume_eV": {"solution_energy": -0.31, "barrier": 0.01}, "at_the_top": {"neighbours": {"Nb": {"count": 8, "shortest_Å": 2.53, "mean_Å": 3.07}, "Ni": {"count": 6, "shortest_Å": 2.52, "mean_Å": 2.79}}, "charge_e": 0.97, "volume_Å³": 14.0, "moment_μB": 0.0, "atoms_near": "Ni 2.07 -1.23 0.71; Nb -0.74 1.66 1.76; Ni -1.93 0.17 -1.63; Ni 0.04 -1.11 2.28; Nb -0.92 -2.39 -0.36; Nb 0.27 1.45 -2.22; Ni 2.33 -0.46 -1.53; Nb 2.65 1.53 -0.17; Ni -2.86 0.97 0.66; Nb 0.43 -1.71 -2.56; Ni 0.65 3.21 -0.05; Nb 2.13 0.20 2.71; Nb -2.38 -0.85 2.55; Nb -2.03 2.89 -0.70"}, "moving_most_across_the_top": "the guest", "at_the_end": {"neighbours": {"Nb": {"count": 9, "shortest_Å": 2.71, "mean_Å": 3.11}, "Ni": {"count": 5, "shortest_Å": 2.46, "mean_Å": 2.63}}, "charge_e": 1.13, "volume_Å³": 13.6, "moment_μB": 0.0}, "jump_Å": 2.35, "neighbours_left_behind": 7, "other_atoms_that_moved_over_1_Å": ["Nb 2.4", "Ni 2.2", "Nb 1.5", "Ni 1.5"], "band": [[0.0, 0.0], [0.1, 0.33], [0.3, 0.94], [0.5, 1.01], [0.9, 1.45], [1.3, 1.25], [1.8, 0.5], [2.0, 0.46], [2.3, 0.59], [2.4, 0.49], [2.4, 0.3]], "other_bands'_tops_eV": ["1.66", "1.72"], "moved_with_spin": false, "rise_in_the_cell's_pressure_from_start_to_top_GPa": -0.05}}, {"cell": 1, "took_the_site_of_a_host_atom": "Ni", "solution_energy_eV": {"r²SCAN": 0.39, "PBEsol": 0.36, "RPBE": 0.33}, "barrier_eV": {"r²SCAN": 1.82, "PBEsol": 1.77, "RPBE": 1.66}, "top_over_the_element_eV": {"r²SCAN": 2.21, "RPBE": 1.99}, "end_over_start_eV": {"r²SCAN": 1.56, "PBEsol": 1.53, "RPBE": 1.44}, "log10_of_the_hop's_rate_per_s": {"100 °C": {"r²SCAN": -11.6, "PBEsol": -11.0, "RPBE": -9.6, "spread": 2.0}, "400 °C": {"r²SCAN": -0.5, "PBEsol": -0.1, "RPBE": 0.7, "spread": 1.2}}, "in_r²SCAN": {"start's_distance_from_the_void_Å": 1.8, "at_the_start": {"neighbours": {"Nb": {"count": 6, "shortest_Å": 2.83, "mean_Å": 3.11}, "Ni": {"count": 9, "shortest_Å": 2.43, "mean_Å": 2.86}}, "charge_e": 1.36, "volume_Å³": 13.6, "moment_μB": 0.0, "atoms_near": "Ni -1.21 -1.27 -1.69; Ni 2.41 -0.75 -0.17; Ni -2.56 -0.35 0.01; Ni 1.62 0.11 2.03; Ni -0.18 2.66 -0.28; Nb 0.67 -2.42 1.31; Nb -1.69 1.59 1.81; Nb -1.08 1.52 -2.28; Ni 0.60 -0.45 -2.96; Ni -0.48 -0.46 2.99; Nb 2.30 2.10 0.53; Ni 0.55 2.23 2.41; Nb 1.79 1.70 -2.25; Nb 1.47 -2.58 -1.69; Ni -2.67 2.13 -0.31; Ni -0.77 -3.35 -0.79"}, "host_atoms_displaced_over_1_Å_at_the_start": {"Ni": 1}, "rise_in_the_cell's_pressure_on_insertion_GPa": 3.57, "estimated_change_at_a_relaxed_volume_eV": {"solution_energy": -0.25, "barrier": -0.01}, "at_the_top": {"neighbours": {"Nb": {"count": 6, "shortest_Å": 2.68, "mean_Å": 2.93}, "Ni": {"count": 8, "shortest_Å": 2.44, "mean_Å": 2.79}}, "charge_e": 1.09, "volume_Å³": 13.1, "moment_μB": 0.0, "atoms_near": "Ni -0.19 1.48 -1.93; Ni -2.47 -0.37 -0.06; Ni 0.46 -2.51 -0.38; Ni -1.63 1.96 0.59; Nb -1.08 -1.62 1.85; Nb 0.95 2.11 1.42; Nb -0.86 -1.24 -2.29; Ni 2.00 1.68 -0.88; Nb 2.67 -0.50 0.59; Ni 0.89 -0.04 2.71; Nb 2.04 -0.86 -2.24; Ni -1.34 0.85 2.76; Ni 1.57 -2.28 1.97; Nb -2.69 1.49 -1.71; Ni -2.03 -2.88 -0.23"}, "moving_most_across_the_top": "Ni, 4.9 Å from the guest", "at_the_end": {"neighbours": {"Nb": {"count": 6, "shortest_Å": 2.67, "mean_Å": 2.92}, "Ni": {"count": 8, "shortest_Å": 2.46, "mean_Å": 2.82}}, "charge_e": 1.11, "volume_Å³": 13.3, "moment_μB": 0.0}, "jump_Å": 2.86, "neighbours_left_behind": 7, "other_atoms_that_moved_over_1_Å": ["Ni 2.6", "Ni 2.5", "Ni 1.8", "Nb 1.7"], "band": [[0.0, 0.0], [0.2, 0.09], [0.6, 0.49], [0.9, 0.81], [1.1, 1.04], [1.6, 1.37], [1.9, 1.7], [2.3, 1.85], [2.6, 1.87], [2.7, 1.66], [2.9, 1.52]], "other_bands'_tops_eV": ["2.07 (unfinished)", "2.21 (unfinished)", "2.31 (unfinished)", "2.33 (unfinished)", "3.03 (unfinished)"], "moved_with_spin": false, "rise_in_the_cell's_pressure_from_start_to_top_GPa": 0.1}}, {"cell": 2, "took_the_site_of_a_host_atom": "Nb", "solution_energy_eV": {"r²SCAN": 1.77, "PBEsol": 1.66, "RPBE": 1.5}, "barrier_eV": {"r²SCAN": 1.33, "PBEsol": 1.52, "RPBE": 1.41}, "top_over_the_element_eV": {"r²SCAN": 3.11, "PBEsol": 3.18, "RPBE": 2.91}, "end_over_start_eV": {"r²SCAN": -0.73, "PBEsol": -0.54, "RPBE": -0.49}, "log10_of_the_hop's_rate_per_s": {"100 °C": {"r²SCAN": -5.1, "PBEsol": -7.7, "RPBE": -6.1, "spread": 2.6}, "400 °C": {"r²SCAN": 3.2, "PBEsol": 1.7, "RPBE": 2.6, "spread": 1.5}}, "in_r²SCAN": {"start's_distance_from_the_void_Å": 1.4, "at_the_start": {"neighbours": {"Nb": {"count": 6, "shortest_Å": 2.72, "mean_Å": 2.86}, "Ni": {"count": 7, "shortest_Å": 2.51, "mean_Å": 2.77}}, "charge_e": 1.07, "volume_Å³": 13.7, "moment_μB": 0.0}, "host_atoms_displaced_over_1_Å_at_the_start": {"Nb": 1, "Ni": 1}, "rise_in_the_cell's_pressure_on_insertion_GPa": 3.49, "estimated_change_at_a_relaxed_volume_eV": {"solution_energy": -0.25, "barrier": -0.19}, "at_the_top": {"neighbours": {"Nb": {"count": 7, "shortest_Å": 2.68, "mean_Å": 3.1}, "Ni": {"count": 7, "shortest_Å": 2.49, "mean_Å": 2.81}}, "charge_e": 1.07, "volume_Å³": 14.5, "moment_μB": 0.0, "atoms_near": "Ni -0.10 2.49 -0.09; Ni -1.68 -1.88 -0.47; Ni -1.20 -0.40 2.24; Nb 2.66 -0.32 0.08; Ni 1.26 0.19 2.38; Nb -1.92 1.00 -1.63; Nb 0.49 -2.32 1.50; Ni -2.28 1.60 0.86; Nb 1.33 1.49 -2.24; Ni -0.38 2.01 2.20; Ni -1.36 -1.19 -2.89; Nb 2.46 2.33 0.53; Nb 0.18 -2.96 -1.73; Ni 2.40 -2.50 -0.82"}, "moving_most_across_the_top": "Ni, 2.6 Å from the guest", "at_the_end": {"neighbours": {"Nb": {"count": 6, "shortest_Å": 2.9, "mean_Å": 3.04}, "Ni": {"count": 9, "shortest_Å": 2.53, "mean_Å": 2.72}}, "charge_e": 1.31, "volume_Å³": 13.0, "moment_μB": 0.0}, "jump_Å": 2.98, "neighbours_left_behind": 7, "other_atoms_that_moved_over_1_Å": ["Ni 2.8", "Ni 1.8", "Nb 1.7", "Ni 1.5", "Ni 1.1", "Ni 1.0"], "band": [[0.0, 0.0], [0.2, 0.27], [0.7, 0.79], [1.4], [1.8, 1.03], [2.2, 1.11], [2.5, 0.65], [2.8, 0.12], [3.0, -0.11], [3.0, -0.32], [3.0, -0.73]], "other_bands'_tops_eV": ["1.56", "1.67 (unfinished)", "2.34 (unfinished)"], "moved_with_spin": false, "rise_in_the_cell's_pressure_from_start_to_top_GPa": 1.18}}, {"cell": 2, "took_the_site_of_a_host_atom": "Ni", "solution_energy_eV": {"r²SCAN": 1.47, "PBEsol": 1.43, "RPBE": 1.23}, "barrier_eV": {"PBEsol": 1.49, "RPBE": 1.32}, "top_over_the_element_eV": {"r²SCAN": 2.87, "PBEsol": 2.92, "RPBE": 2.55}, "end_over_start_eV": {"PBEsol": 1.24, "RPBE": 1.08}, "log10_of_the_hop's_rate_per_s": {"100 °C": {"r²SCAN": -6.0, "PBEsol": -7.3, "RPBE": -4.9, "spread": 2.4}, "400 °C": {"r²SCAN": 2.7, "PBEsol": 2.0, "RPBE": 3.3, "spread": 1.3}}, "in_r²SCAN": {"start's_distance_from_the_void_Å": 2.5, "at_the_start": {"neighbours": {"Nb": {"count": 6, "shortest_Å": 2.77, "mean_Å": 3.08}, "Ni": {"count": 9, "shortest_Å": 2.57, "mean_Å": 2.75}}, "charge_e": 1.37, "volume_Å³": 13.3, "moment_μB": 0.0, "atoms_near": "Ni 2.04 -1.03 1.17; Ni -1.65 -1.83 0.76; Ni -0.41 -1.99 -1.62; Ni 1.35 1.28 1.97; Ni 1.13 -0.37 -2.47; Nb 2.42 1.24 -0.50; Ni 0.35 1.89 -2.01; Ni -0.02 2.76 0.37; Nb -2.44 0.41 1.57; Ni -1.23 0.29 -2.66; Nb -2.14 1.89 -0.86; Ni 0.41 -2.97 0.60; Nb 0.01 -1.57 2.72; Nb -2.75 -0.93 -1.35; Nb 2.23 -2.44 -1.10"}, "host_atoms_displaced_over_1_Å_at_the_start": {"Nb": 4, "Ni": 9}, "rise_in_the_cell's_pressure_on_insertion_GPa": 3.9, "estimated_change_at_a_relaxed_volume_eV": {"solution_energy": -0.31, "barrier": -0.14}, "at_the_top": {"neighbours": {"Nb": {"count": 6, "shortest_Å": 2.74, "mean_Å": 3.33}, "Ni": {"count": 9, "shortest_Å": 2.38, "mean_Å": 2.79}}, "charge_e": 1.43, "volume_Å³": 14.2, "moment_μB": 0.0}, "moving_most_across_the_top": "the guest", "at_the_end": {"neighbours": {"Nb": {"count": 7, "shortest_Å": 2.73, "mean_Å": 3.22}, "Ni": {"count": 10, "shortest_Å": 2.41, "mean_Å": 2.96}}, "charge_e": 1.38, "volume_Å³": 14.2, "moment_μB": 0.0}, "jump_Å": 2.17, "neighbours_left_behind": 5, "other_atoms_that_moved_over_1_Å": ["Nb 2.6", "Ni 1.5", "Ni 1.0"], "band": [[0.0, 0.0], [0.1, 0.1], [0.3, 0.46], [0.4, 0.76], [0.6, 0.98], [0.8, 1.35], [0.8, 1.38], [1.2, 1.39], [1.5, 1.34], [1.9, 1.26], [2.2, 1.24]], "other_bands'_tops_eV": ["1.39", "2.15 (unfinished)"], "moved_with_spin": false, "rise_in_the_cell's_pressure_from_start_to_top_GPa": 0.82}}, {"cell": 3, "took_the_site_of_a_host_atom": "Nb", "solution_energy_eV": {"r²SCAN": -0.92, "PBEsol": -1.0, "RPBE": -0.98}, "barrier_eV": {"r²SCAN": 2.38, "PBEsol": 2.34, "RPBE": 2.17}, "top_over_the_element_eV": {"r²SCAN": 1.46, "PBEsol": 1.34, "RPBE": 1.19}, "end_over_start_eV": {"r²SCAN": 1.38, "RPBE": 1.28}, "log10_of_the_hop's_rate_per_s": {"100 °C": {"r²SCAN": -19.3, "PBEsol": -18.8, "RPBE": -16.4, "spread": 2.9}, "400 °C": {"r²SCAN": -4.7, "PBEsol": -4.4, "RPBE": -3.1, "spread": 1.6}}, "in_r²SCAN": {"start's_distance_from_the_void_Å": 2.1, "at_the_start": {"neighbours": {"Nb": {"count": 7, "shortest_Å": 3.06, "mean_Å": 3.38}, "Ni": {"count": 10, "shortest_Å": 2.54, "mean_Å": 2.88}}, "charge_e": 1.59, "volume_Å³": 14.0, "moment_μB": 0.0, "atoms_near": "Ni -0.97 -2.00 -1.22; Ni 2.36 0.52 0.88; Ni -0.84 1.78 1.74; Ni -1.22 -2.09 1.24; Ni -0.53 2.77 -0.43; Ni 1.87 2.07 -0.94; Ni 1.58 -1.49 1.99; Nb 2.31 -0.05 -2.01; Nb -0.25 1.74 -2.59; Nb -0.50 -0.41 3.09; Ni -2.43 1.53 -1.32; Ni 1.29 -2.32 -1.77; Ni 0.07 -0.62 -3.15; Nb -3.23 -0.85 -0.48; Ni -2.84 -0.39 2.04; Nb 1.31 3.08 1.19"}, "host_atoms_displaced_over_1_Å_at_the_start": {"Nb": 1, "Ni": 3}, "rise_in_the_cell's_pressure_on_insertion_GPa": 3.27, "estimated_change_at_a_relaxed_volume_eV": {"solution_energy": -0.22, "barrier": -0.02}, "at_the_top": {"neighbours": {"Nb": {"count": 6, "shortest_Å": 2.76, "mean_Å": 3.19}, "Ni": {"count": 10, "shortest_Å": 2.48, "mean_Å": 2.84}}, "charge_e": 1.41, "volume_Å³": 13.5, "moment_μB": 0.0, "atoms_near": "Ni -1.77 0.92 1.47; Ni -1.51 0.12 -2.17; Ni -1.82 -1.71 0.94; Ni 2.30 -1.26 -0.65; Nb 0.75 -1.82 1.93; Ni 0.28 2.55 1.04; Ni 0.64 0.63 2.62; Nb 0.73 -0.74 -2.64; Ni 0.61 1.71 -2.24; Ni -3.04 -0.15 -0.41; Nb 2.47 1.84 -0.07; Ni 0.00 -3.14 -0.12; Nb -1.46 2.70 -0.83; Ni 2.82 -0.31 1.66; Nb -2.05 -2.21 -1.69; Ni 2.86 0.66 -2.07"}, "moving_most_across_the_top": "Nb, 2.8 Å from the guest", "at_the_end": {"neighbours": {"Nb": {"count": 6, "shortest_Å": 2.72, "mean_Å": 3.17}, "Ni": {"count": 10, "shortest_Å": 2.46, "mean_Å": 2.88}}, "charge_e": 1.31, "volume_Å³": 13.8, "moment_μB": 0.0}, "jump_Å": 2.2, "neighbours_left_behind": 8, "other_atoms_that_moved_over_1_Å": ["Nb 2.6", "Nb 2.3", "Ni 2.3", "Ni 2.2", "Ni 1.8", "Ni 1.4", "Nb 1.3"], "band": [[0.0, 0.0], [0.2, 0.46], [0.7, 1.03], [1.1, 1.29], [1.7, 1.81], [1.8, 1.9], [1.8, 1.79], [2.1, 2.16], [2.2, 1.68], [2.2, 1.17], [2.2, 1.14]], "other_bands'_tops_eV": ["3.05", "3.51 (unfinished)"], "moved_with_spin": false, "rise_in_the_cell's_pressure_from_start_to_top_GPa": 0.16}}, {"cell": 3, "took_the_site_of_a_host_atom": "Ni", "barrier_eV": {"PBEsol": 1.63, "RPBE": 1.51}, "end_over_start_eV": {"RPBE": 1.24}, "log10_of_the_hop's_rate_per_s": {"100 °C": {"r²SCAN": -8.9, "PBEsol": -9.1, "RPBE": -7.5, "spread": 1.6}, "400 °C": {"r²SCAN": 1.1, "PBEsol": 0.9, "RPBE": 1.8, "spread": 0.9}}, "in_r²SCAN": {"start's_distance_from_the_void_Å": 1.5, "at_the_start": {"neighbours": {"Nb": {"count": 7, "shortest_Å": 2.8, "mean_Å": 3.16}, "Ni": {"count": 8, "shortest_Å": 2.4, "mean_Å": 2.78}}, "charge_e": 1.32, "volume_Å³": 13.6, "moment_μB": 0.0}, "host_atoms_displaced_over_1_Å_at_the_start": {"Nb": 1, "Ni": 3}, "rise_in_the_cell's_pressure_on_insertion_GPa": 3.27, "estimated_change_at_a_relaxed_volume_eV": {"solution_energy": -0.22, "barrier": -0.09}, "at_the_top": {"neighbours": {"Nb": {"count": 7, "shortest_Å": 2.73, "mean_Å": 3.26}, "Ni": {"count": 8, "shortest_Å": 2.49, "mean_Å": 2.82}}, "charge_e": 1.38, "volume_Å³": 14.2, "moment_μB": 0.0, "atoms_near": "Ni -1.20 -1.24 1.79; Ni 0.82 -2.26 0.65; Ni 1.77 1.28 1.56; Nb -0.04 2.54 -0.99; Ni 2.32 1.18 -0.88; Ni -1.85 1.91 0.80; Ni -1.55 -2.36 -0.22; Nb -1.40 -0.39 -2.60; Nb 3.00 -0.85 0.78; Ni 1.01 0.79 -2.96; Nb 0.89 -0.49 3.08; Ni -2.38 1.65 -1.65; Nb 2.60 -1.24 -1.95; Nb 0.15 -3.01 -1.84; Ni -1.32 0.80 3.18"}, "moving_most_across_the_top": "Ni, 2.8 Å from the guest", "at_the_end": {"neighbours": {"Nb": {"count": 8, "shortest_Å": 2.71, "mean_Å": 3.29}, "Ni": {"count": 8, "shortest_Å": 2.41, "mean_Å": 2.78}}, "charge_e": 1.33, "volume_Å³": 13.8, "moment_μB": 0.0}, "jump_Å": 2.01, "neighbours_left_behind": 4, "other_atoms_that_moved_over_1_Å": ["Nb 2.7", "Ni 2.2", "Ni 1.6"], "band": [[0.0, 0.0], [0.1, 0.04], [0.3, 0.45], [0.6, 1.13], [0.9, 1.32], [1.1, 1.47], [1.2, 1.48], [1.4, 1.46], [1.7, 1.61], [2.0, 1.35], [2.0, 1.27]], "other_bands'_tops_eV": ["2.24 (unfinished)"], "moved_with_spin": false, "rise_in_the_cell's_pressure_from_start_to_top_GPa": 0.64}}], "run_times": ["a search for paths on the learned potential PET-MAD-S 1.6 (101 atoms): 4,040 s on 16 vCPUs (AMD EPYC).", "r²SCAN relaxations and elastic bands in our DFT code, for a guest in a void, 11 runs (101 atoms): 28 to 104 s each on one H100.", "searches for saddles and their ends with a learned potential, and not DFT, 7 runs (101 atoms): 4 to 76 s each on one shared H100.", "searches for lower electronic states, and single points in r²SCAN, PBEsol and RPBE, in our DFT code, 6 runs (101 atoms): 115 to 126 s each on one H100.", "a search for paths on the learned potential PET-MAD-S 1.6 (101 atoms): 1,646 s on 4 vCPUs (Intel Xeon).", "r²SCAN relaxation of an element's crystal in our DFT code (2 atoms): 12 s on 8 vCPUs (AMD EPYC).", "PBEsol relaxation of an element's crystal in our DFT code (2 atoms): 8 s on 8 vCPUs (AMD EPYC).", "RPBE relaxation of an element's crystal in our DFT code (2 atoms): 9 s on 8 vCPUs (AMD EPYC).", "searches for lower electronic states, and single points in r²SCAN, PBEsol and RPBE, in our DFT code, 3 runs (100 atoms): 40 to 52 s each on one H200."]}